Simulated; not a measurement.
{"formula": "MnIrO4", "space_group": "Cmmm", "property": "Mössbauer parameters", "of": {"nucleus": "193Ir"}, "method": {"name": "r²SCAN", "program": "dft", "known_error": "These runs use the DFT code's usual PAW data, as the ground state did."}, "notes": ["The hyperfine field rests on the calculated magnetic order, leaves out its orbital and dipolar parts, which can be as large, and isn't given as a value. It has hardly been tested at this nucleus, and may be several times off.", "Spin–orbit coupling is left out, which can move the gradients at and beside Ir. In our tests it moved some heavy elements' by next to nothing, and Bi's in Bi₂Se₃ by over half.", "The gradients are those of the magnetic state, whose order, uneven filling of the orbitals or slight distortion can give a site a gradient or an asymmetry that the structure's symmetry forbids.", "The gradient at Ir depends on how its open d shell is filled, which spin–orbit coupling, left out here, can change. In our tests on four salts of Fe with nearly degenerate d orbitals, the splittings were mostly 1.6 to 3 times too large.", "The remaining notes are on the crystal's structure and ground state.", "The magnetic orders were compared without spin–orbit coupling, which is strong on Ir, and can change which is lowest.", "r²SCAN+U can choose the wrong magnetic order, or give one to a crystal that really has none."], "caution": "The crystal's structure or ground state is in some doubt; see the notes after the results.", "structure": {"cell": {"a": 6.291, "b": 6.27, "c": 3.113}, "sites": [["Mn", "2a", 0, 0, 0], ["Ir", "2c", 0.5, 0, 0.5], ["O", "4h", 0.1954, 0, 0.5], ["O", "4i", 0, 0.3034, 0]], "relaxed_in": "r²SCAN+U (U = 1.7 eV on Mn)", "starting_structure": "a calculated one from the Open Quantum Materials Database"}, "values": {"sites": {"Ir": {"isomer_shift_mm_per_s": -0.4, "quadrupole_splitting_mm_per_s": 3.62, "Vzz_1e21_V_per_m2": 21.7, "asymmetry": 0.71, "Vzz_axis": "along b", "contact_hyperfine_field_T": null}}}, "ground_state": {"method": "r²SCAN+U", "program": "dft", "energy_above_hull_meV_per_atom": 11, "magnetic_order": "ferrimagnetic"}, "notes_on_the_results": {"notes": ["The parameters are for atoms at rest. Velocities are for the γ ray of 73 keV. They are calculated without the U, on the structure and in the magnetic order that r²SCAN+U gave. The splitting has the sign of eQVzz, for the ground level's tabulated quadrupole moment Q of +751 mb (Stone, IAEA, INDC(NDS)-0833, 2021).", "At Ir the calculation gives a contact hyperfine field of +46.3 T, counted as positive along the crystal's net spin moment.", "By Löwdin's projections in the DFT code, Ir's d orbitals hold 6.87 electrons, and dxy + dx²−y² − (dxz + dyz)/2 − dz² is −0.09, with z along the axis of Vzz. These counts move charge from anions to cations, so they compare only between sites with like neighbours, and to about 0.03 electron. A positive imbalance makes Vzz more positive, but uneven p orbitals, which aren't counted, often outweigh it.", "The isomer shift is against Ir metal, from the density at the nucleus by a straight line that is fitted to the measured shifts of 7 sites. So few sites make the known error itself unsure, and five of them are complex ions, which we calculated in salts of our own choice.", "The remaining notes are on the crystal's structure and ground state.", "The electrons with a U may settle in several states, and this is the lowest that a search found in this cell.", "The crystal comes out as a metal with its U, which suits insulators: a U favours moments, and an order of charges or orbitals that would open a gap can be missed."]}, "run_times": {"this_property": ["r²SCAN single point with electric field gradients (6 atoms, 6,084 k-points, spin-polarised): 47 s on 16 vCPUs (Intel Xeon).", "r²SCAN single point with electric field gradients on a coarser k-mesh as a check (6 atoms, 2,940 k-points, spin-polarised): 53 s on 4 vCPUs (Intel Xeon).", "r²SCAN single point, 3 runs (6 atoms, spin-polarised): from 12 s (144 k-points) to 83 s (1,440 k-points) on 4 vCPUs, summing to 2.2 min.", "Together these used 25 vCPU-minutes."]}}